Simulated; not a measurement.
{"formula": "As2Te3", "space_group": "C2/m", "property": "a dopant's or impurity's charge states, levels and formation energy", "of": {"defect": "Sb on As's site", "site": ["As", "4i", 0.1175, 0, 0.4386]}, "series": ["Guests on As's site in As2Te3 (C2/m)", "Sb on As's site in different crystals"], "results": {"r²SCAN+rVV10": {"method": {"name": "r²SCAN+rVV10 supercell at one k-point, searched from several starting structures in PBEsol, corrected for its size, and set against HSE06's band edges, with the energies of the states that are stable or nearly so from a larger supercell of 100 atoms at four k-points", "program": "VASP 6.6.1 for the supercells and the alignment of the band edges, and our DFT code for the host's permittivities, gap in HSE06 and competing phases, with our own scripts for the search, the relaxations and the size correction", "known_error": "As it's run here, against 16 measured levels of s and p elements on a site (12 in Si or Ge), this method was 0.09 eV off on average, or 7% of the gap (34% at worst), where guessing mid-gap is 31% off. That passed our mark. It gave no value for 2 more. For impurities of all sorts it missed our pass mark in Ge, since it lacked over a fifth of the levels and it often mistook the change from one guest to another: 29 levels were 24% of the gap off on average, and mostly too high. The tests of the method as it's run here weren't blind: the calculation, and our rules for which values count, were refined after results on those cases had been seen, though nothing was fitted to them. Formation energies were checked only for 8 interstitial 3d metals in Si, and were 0.43 eV (16%) from measured ones on average, and mostly too low.", "formation_energies": "They are VASP's, all lowered by 0.01 eV, which is our DFT code's difference from it on single points at a charge of 0, each with its own elements. That is because VASP's PAW files here are lighter."}, "values": {"host_band_gap_in_HSE06_eV": 0.76, "stable_charges": [0], "transition_levels": [], "formation_energy_with_fermi_level_at_valence_band_top_eV": {"0": 0.0}, "formation_energy_with_fermi_level_in_mid_gap_eV": 0.0, "growth_for_these_energies": {"favours_the_defect": "most", "chemical_potentials_from_elements_at_0_K_eV": {"Sb": -0.31, "As": 0.0}, "in_equilibrium_with": ["solid Sb₂Te₃ from the Materials Project"]}}, "bader_charges": {"method": "Bader's partition of r²SCAN+rVV10's density in our DFT code, on VASP's structures and spins, in units of e. They are usually much smaller than formal charges.", "by_the_cell's_charge": {"0": {"guest": 0.52, "atom_that_it_replaces": 0.08, "nearest_neighbours": [{"element": "As", "count": 1, "mean_charge": 0.05, "in_the_perfect_crystal": 0.08}, {"element": "Te", "count": 3, "mean_charge": -0.19, "in_the_perfect_crystal": -0.07}]}}}, "second_code": {"method": "Our DFT code repeated the stable states in r²SCAN+rVV10 as single points on VASP's structures and spins, with its own PAW files and its own energies of the elements. It then searched each for a lower electronic state, with the spin free and the atoms held. The structures, the band edges, any change in a larger supercell and any hydrogen-like estimate are taken from the first calculation, so those aren't checked.", "formation_energy_from_the_elements_in_mid_gap": {"VASP_eV": -0.3, "dft_eV": -0.31, "difference_as_percent": -3.3}, "search_by_charge": {"0": "It found no state more than 0.05 eV lower."}}}, "HSE06": {"method": {"name": "HSE06 supercell at one k-point, with the atoms relaxed from where r²SCAN+rVV10 left them after a search in PBEsol, and corrected for its size, with r²SCAN+rVV10's changes of energy in a larger supercell of 100 atoms at four k-points", "program": "Our DFT code, after the semilocal runs in VASP 6.6.1, with our own scripts for the search, the relaxations and the size correction", "known_error": "As it's run here, against 18 measured levels of s and p elements on a site (13 in Si or Ge), this method was 0.08 eV off on average, or 9% of the gap (36% at worst), and mostly too high, where guessing mid-gap is 32% off. That passed our mark. For impurities of all sorts it missed our pass mark in Ge, since it lacked over a fifth of the levels and it often mistook the change from one guest to another: 30 levels were 24% of the gap off on average, and mostly too high. The tests of the method as it's run here weren't blind: the calculation, and our rules for which values count, were refined after results on those cases had been seen, though nothing was fitted to them."}, "values": {"host_band_gap_eV": 0.73, "stable_charges": [0], "transition_levels": []}}, "DD-RSH-CAM": {"method": {"name": "DD-RSH-CAM supercell at one k-point, with the atoms relaxed from where r²SCAN+rVV10 left them after a search in PBEsol, and corrected for its size, with r²SCAN+rVV10's changes of energy in a larger supercell of 100 atoms at four k-points", "program": "Our DFT code, after the semilocal runs in VASP 6.6.1, with our own scripts for the search, the relaxations and the size correction", "known_error": "As it's run here, against 16 measured levels of s and p elements on a site (13 in Si or Ge), this method was 0.10 eV off on average, or 10% of the gap (42% at worst), and mostly too high, where guessing mid-gap is 31% off. That passed our mark. It gave no value for 2 more. For impurities of all sorts it missed our pass mark in Ge, since it lacked over a fifth of the levels and it often mistook the change from one guest to another: 30 levels were 23% of the gap off on average, and mostly too high. The tests of the method as it's run here weren't blind: the calculation, and our rules for which values count, were refined after results on those cases had been seen, though nothing was fitted to them."}, "values": {"host_band_gap_eV": 0.6, "stable_charges": [0], "transition_levels": []}}}, "formation_energy_from_the_elements_in_mid_gap": {"about": "The guest comes from its element at 0 K, and any atom that it replaces returns to its own, so no compound limits their chemical potentials. The Fermi level is in the middle of HSE06's gap, and each method has its own lowest charge there. The elements have r²SCAN's structures and magnetic orders in each method, but for weak moments and moves worth under 0.05 eV, and any change that r²SCAN found in a larger supercell is added in each. Unless it's noted otherwise, the r²SCAN and rev-vdW-DF2 values are VASP's, shifted by our DFT code's difference from it on single points in r²SCAN. The HSE06 value comes from the same code and supercells as its levels, with no dispersion forces. The rev-vdW-DF2 value comes from single points in VASP on r²SCAN's structures and spins, at each charge within 0.5 eV of the lowest in r²SCAN. HSE06's and rev-vdW-DF2's formation energies haven't been checked against measurements.", "r²SCAN+rVV10": {"program": "VASP, shifted towards our DFT code", "charge": 0, "energy_eV": -0.31}, "HSE06": {"program": "our DFT code", "charge": 0, "energy_eV": -0.34, "by_charge_with_fermi_level_at_valence_band_top_eV": {"0": -0.34}}, "rev-vdW-DF2": {"program": "VASP, shifted towards our DFT code", "charge": 0, "energy_eV": -0.23}, "agreement": {"on_the_sign": "they agree", "spread_eV": 0.11, "spread_as_percent_of_the_mean_size": 38}}, "explaining_quantities": {"about": "These are for the first supercell, and the charges that came out stable, except those whose energy is only an estimate. Each functional relaxes from the last one's structure, and stops once it's predicted to gain under 8 meV more (16 in r²SCAN, after its first step), so distances may be a few hundredths of an Å off its own minimum, or still the last one's. One k-point can split bonds that should be equal, by as much as 6% for a soft centre in a narrow gap, and so a splitting of that size doesn't show a real distortion. A guest's move off its site may be false too. Orbitals are Kohn–Sham ones at the supercell's one k-point, which misses the band edges, and count from that functional's own valence-band top with no correction for the cell's charge, so they aren't transition levels. The nearest atoms needn't all be bonded.", "host_band_edges_on_r²SCAN+rVV10's_structure_with_the_mean_potentials_aligned": {"r²SCAN+rVV10": {"valence_band_top_eV": 0.0, "conduction_band_bottom_eV": 0.52}, "HSE06": {"valence_band_top_eV": -0.15, "conduction_band_bottom_eV": 0.61}}, "host_static_permittivity_in_r²SCAN_principal_values": [21.2, 119.8, 139.8], "r²SCAN+rVV10": {"moments_and_shares": "within VASP's atomic spheres", "nearest_atoms_of_the_replaced_atom_Å": {"Te": [2.61, 2.69, 2.7]}, "by_charge": {"0": {"nearest_atoms_Å": {"Te": [2.87, 2.88, 3.43, 3.43], "As": [3.42]}, "guest_off_its_site_Å": 0.2, "largest_move_of_a_host_atom_Å": 0.09, "the_cell's_moment_μB": 0, "highest_filled_orbital": {"eV": -0.12, "percent_on_the_guest": 1}, "lowest_empty_orbital": {"eV": 0.66, "percent_on_the_guest": 1}}}}, "HSE06": {"moments_and_shares": "Hirshfeld's and Voronoi's, in our DFT code", "nearest_atoms_of_the_replaced_atom_Å": {"Te": [2.59, 2.68, 2.69]}, "by_charge": {"0": {"nearest_atoms_Å": {"Te": [2.87, 2.87, 3.42, 3.42], "As": [3.45]}, "guest_off_its_site_Å": 0.22, "largest_move_of_a_host_atom_Å": 0.1, "the_cell's_moment_μB": 0, "highest_filled_orbital": {"eV": -0.15, "percent_on_the_guest": 1}, "lowest_empty_orbital": {"eV": 0.93, "percent_on_the_guest": 2}}}}, "DD-RSH-CAM": {"moments_and_shares": "Hirshfeld's and Voronoi's, in our DFT code", "nearest_atoms_of_the_replaced_atom_Å": {"Te": [2.6, 2.69, 2.69]}, "by_charge": {"0": {"nearest_atoms_Å": {"Te": [2.88, 2.88, 3.41, 3.41], "As": [3.43]}, "guest_off_its_site_Å": 0.22, "largest_move_of_a_host_atom_Å": 0.09, "the_cell's_moment_μB": 0, "highest_filled_orbital": {"eV": -0.14, "percent_on_the_guest": 1}, "lowest_empty_orbital": {"eV": 0.8, "percent_on_the_guest": 2}}}}}, "structure": {"host": {"relaxed_in": "r²SCAN+rVV10", "relaxed_by": "our DFT code", "cell": {"a": 14.613, "b": 4.022, "c": 9.989, "beta": 94.73}, "sites": [["As", "4i", 0.1175, 0, 0.4386], ["As", "4i", 0.2951, 0, 0.8586], ["Te", "4i", 0.1283, 0, 0.9679], ["Te", "4i", 0.2785, 0, 0.3361], ["Te", "4i", 0.4653, 0, 0.7121]], "starting_structure": "a measured one from the Crystallography Open Database"}, "defect_in_r²SCAN+rVV10": {"supercell_vectors_Å": [[-0.856, 0.0, 9.952], [7.307, -10.054, 0.024], [7.307, 10.054, 0.024]], "the_16_nearest_atoms_from_the_guest_by_charge_Å": {"0": [["Te", 2.61, 0.0, -1.04], ["Te", -1.0, -2.08, -1.71], ["Te", -0.99, 2.09, -1.71], ["As", -3.13, 0.0, 1.39], ["Te", 1.71, -2.01, 2.2], ["Te", 1.71, 2.01, 2.2], ["As", 1.75, -2.0, -2.97], ["As", 1.75, 2.01, -2.98], ["As", 0.01, -4.06, -0.22], ["As", 0.02, 4.07, -0.21], ["Te", -2.12, -2.02, 2.86], ["Te", -2.12, 2.02, 2.86], ["Te", 0.8, 0.0, -4.74], ["As", 4.18, -2.0, 1.36], ["As", 4.18, 2.01, 1.36], ["As", 2.46, 0.0, 4.17]]}}}, "notes": {"on all the methods": ["Charges from +2 to −2 were calculated, in a supercell of 50 atoms whose images lie 10.0 Å apart. There, at one mean-value k-point, away from Γ, VASP relaxed 72 defect structures with PBEsol, and then, with r²SCAN+rVV10, the best at each charge that the defect held. A relaxation stops, often at its first step in the second functional, once it is predicted to gain under 4 meV more in the first or 8 meV in the second (16 after its first step), and that gain is counted. One that runs out of steps may have up to 50 meV left. The size correction (after Kumagai and Oba) uses a static permittivity of 21 to 140 by axis. Of the structures in PBEsol, 16 began from random distortions on the reported site, at charges of 0 and −2, and nine of these came to no usable end. Where PBEsol left other forms near the best there, the lowest few were relaxed in r²SCAN+rVV10 too. Last, two in PBEsol began from the best structure of a nearby charge. That stage found no clearly lower state that is counted. Each of two sites of As had its own search through the charges. The numbers here are for the site As1, on which the defect costs least in r²SCAN+rVV10, to within 0.1 eV, in mid-gap.", "At a charge of −2 at least one starting structure didn't settle, or moved atoms too far out for this cell, and is left out.", "The levels on the other site are only for information, and are from r²SCAN+rVV10's energies in the first supercell, counted from HSE06's valence-band top. On As2 it costs 0.08 eV more in mid-gap, and has no level in the gap.", "An electron that might trap itself beside it wasn't sought.", "Only the nearest neighbours are listed, so longer bonds may be left out.", "An element's sites are numbered in the order in which the structure lists them.", "Every value leaves out spin–orbit coupling, which in r²SCAN+rVV10 narrows the host's gap by 0.14 eV (26%).", "The host was relaxed with its symmetry kept. On a coarser k-mesh that both codes took, VASP's gap with the supercell's PAW files differs from our DFT code's in HSE06 by −0.042 eV (−5.5%), and in DD-RSH-CAM by −0.019 eV (−3.1%). The conduction-band bottom is set by our DFT code's gap, so depths below it from VASP's cells would change by as much against VASP's own.", "DD-RSH-CAM's share of exact exchange comes from the electronic permittivity in r²SCAN, and wasn't made self-consistent. Fitted to the screening in the random-phase approximation on r²SCAN's bands, its inverse range is 1.20 Å⁻¹.", "The search can still miss a lower structure. In 91 settled defects of a random sample, twelve further random starting structures at each charge that they held lowered the least energy at some Fermi level by over 0.1 eV in 11, in r²SCAN's first supercell. The median of those falls was 0.4 eV (17% of the gap), and the largest 1.9 eV. Counting unstable charges too, 27 of 424 states fell by over 0.1 eV. This record's values include no such further random structures.", "To scale any error here, 0.1 eV is 13% of this crystal's gap in HSE06. The tests and other runs of ours that the methods' notes cite mostly used earlier builds of the programs."], "on r²SCAN+rVV10": ["Aligned by the mean electrostatic potential, HSE06's valence-band top lies 0.15 eV below r²SCAN+rVV10's, and its conduction-band bottom 0.09 eV above r²SCAN+rVV10's, whose gap is 0.52 eV with the supercell's settings. Unless it is said below, a deep level stays put while those edges move, so its depth changes by that edge's shift.", "With r²SCAN+rVV10, VASP also relaxed the states that are stable or nearly so in a larger supercell, of 100 atoms whose images lie 14.6 Å apart, and corrected them likewise. That changed their energies by −0.09 eV at 0. In that cell they and the perfect crystal were last relaxed with four k-points in place of one, which by itself changed their energies by up to 0.01 eV. The results include those changes, while the structures are the first cell's. Any other charge takes the change of the nearest one that was repeated. Counting from the valence-band top, the first cell alone gave no level in the gap.", "The defect is neutral at every Fermi level, with no level in the gap. No negative state was found to be stable in the gap (though the crossing (0/−2) lies only 0.18 eV inside the conduction band).", "At a charge of −2 it or the atoms near it can rearrange, but the best such structure that was found misses being stable by 0.36 eV where it comes nearest: it has 1 As at 2.87 Å and 5 Te at 2.95 to 3.15 Å, where As had 5 Te at 2.64 to 3.29 Å, and lies 0.5 Å off the site.", "The chemical potentials rest on energies at 0 K in r²SCAN+rVV10, by our DFT code, of the elements, the host and any competing phases, each relaxed within its symmetry and searched for lower magnetic states in small cells. Those phases were picked from lists of known and predicted crystals by earlier calculations and learned potentials' estimates, so one may have been missed. Unmeasured cells that seem to be only the host with a little of the guest weren't counted.", "The formation energy depends only on the difference between the two chemical potentials, and other pairs may give the same."], "on HSE06": ["Our DFT code then relaxed the perfect cell and two of the defect's structures in HSE06, on the same lattice but without dispersion forces. The perfect cell's atoms moved by up to 0.03 Å, which gained 0.08 eV, and the defect's structures were given the same moves beforehand. The valence-band top and the gap of 0.73 eV are HSE06's by our DFT code for the crystal's own cell, whose atoms were relaxed likewise, but on a k-mesh and with its symmetry kept. That narrowed the gap by 0.03 eV.", "At each structure's end our DFT code searched for a lower electronic state, with the net spin free. The atoms were held in that search, so it can miss a state that is lower only once they have moved. For the states that count it found none more than 0.03 eV lower.", "With r²SCAN+rVV10, VASP also relaxed the states that are stable or nearly so in a larger supercell, of 100 atoms whose images lie 14.6 Å apart, and corrected them likewise. That changed their energies by −0.09 eV at 0. In that cell they and the perfect crystal were last relaxed with four k-points in place of one, which by itself changed their energies by up to 0.01 eV. HSE06 wasn't run in that cell, and its energies at those charges are given the same changes. Any other charge takes the change of the nearest one that was repeated.", "The defect is neutral at every Fermi level, with no level found in the gap. No positive state was found to be stable in the gap. No negative state was found to be stable in the gap (though the crossing (0/−2) lies only 0.11 eV inside the conduction band).", "Counting from the valence-band top, the study from r²SCAN+rVV10's energies, in HSE06's gap of 0.76 eV on r²SCAN's structure, has no level in the gap.", "At a charge of −2 it can rearrange, but the best such structure that was found misses being stable by 0.22 eV where it comes nearest: it has 1 As at 2.77 Å and 5 Te at 2.94 to 3.19 Å, where As had 5 Te at 2.62 to 3.31 Å, and lies 0.5 Å off the site.", "The defect's own relaxation in HSE06 gained 0.02 eV at 0 and 0.07 eV at −2."], "on DD-RSH-CAM": ["Our DFT code then relaxed the perfect cell and two of the defect's structures in DD-RSH-CAM, on the same lattice but without dispersion forces. The perfect cell's atoms moved by up to 0.02 Å, which gained 0.01 eV, and the defect's structures were given the same moves beforehand. The valence-band top and the gap of 0.60 eV are DD-RSH-CAM's by our DFT code for the crystal's own cell, whose atoms were relaxed likewise, but on a k-mesh and with its symmetry kept. That hardly changed the gap. DD-RSH-CAM's share of exact exchange falls from 100% at short range to 3% at long range, which is the inverse of the crystal's electronic permittivity, and is half way between at 0.4 Å.", "At each structure's end our DFT code searched for a lower electronic state, with the net spin free. The atoms were held in that search, so it can miss a state that is lower only once they have moved. For the states that count it found none more than 0.03 eV lower.", "With r²SCAN+rVV10, VASP also relaxed the states that are stable or nearly so in a larger supercell, of 100 atoms whose images lie 14.6 Å apart, and corrected them likewise. That changed their energies by −0.09 eV at 0. In that cell they and the perfect crystal were last relaxed with four k-points in place of one, which by itself changed their energies by up to 0.01 eV. DD-RSH-CAM wasn't run in that cell, and its energies at those charges are given the same changes. Any other charge takes the change of the nearest one that was repeated.", "The defect is neutral at every Fermi level, with no level found in the gap. No positive state was found to be stable in the gap. No negative state was found to be stable in the gap (though the crossing (0/−2) lies only 0.13 eV inside the conduction band).", "Counting from the valence-band top, the study from r²SCAN+rVV10's energies, in HSE06's gap of 0.8 eV, has no level in the gap.", "At a charge of 0, it has 4 Te at 2.80 to 3.41 Å, where As had 4 Te at 2.64 to 3.30 Å.", "The defect's own relaxation in DD-RSH-CAM gained 0.01 eV at 0 and 0.05 eV at −2."]}, "run_times": ["HSE06 single point, with a search for lower states, in our DFT code (50 atoms): 183 s on 8 vCPUs (AMD EPYC).", "HSE06 relaxation, with a search for lower states, in our DFT code, 3 runs (50 atoms): 180 to 790 s each on 8 vCPUs (AMD EPYC, Intel Xeon).", "HSE06 band edges of the host in our DFT code (10 atoms): 23 s on 16 vCPUs (AMD EPYC).", "HSE06 relaxation of the host's own cell in our DFT code (10 atoms): 131 s on 8 vCPUs (Intel Xeon).", "HSE06 band edges of the host in our DFT code (10 atoms): 117 s on 8 vCPUs (Intel Xeon).", "DD-RSH-CAM single point, with a search for lower states, in our DFT code (50 atoms): 211 s on 8 vCPUs (AMD EPYC).", "DD-RSH-CAM relaxation, with a search for lower states, in our DFT code, 3 runs (50 atoms): 169 to 1,025 s each on 8 vCPUs (AMD EPYC, Intel Xeon).", "DD-RSH-CAM band edges of the host in our DFT code (10 atoms): 25 s on 16 vCPUs (AMD EPYC).", "DD-RSH-CAM relaxation of the host's own cell in our DFT code (10 atoms): 118 s on 8 vCPUs (Intel Xeon).", "DD-RSH-CAM band edges of the host in our DFT code (10 atoms): 53 s on 8 vCPUs (AMD EPYC).", "HSE06 single point of a reference in our DFT code, 2 runs (2 atoms): 18 to 28 s each on 8 vCPUs (AMD EPYC).", "r²SCAN+rVV10 single point, with a search for lower states, in our DFT code, 2 runs (50 atoms): 54 to 56 s each on 8 vCPUs (AMD EPYC).", "r²SCAN+rVV10 single point of a reference in our DFT code, 2 runs (2 atoms): 8 to 18 s each on 8 vCPUs (Intel Xeon)."]}